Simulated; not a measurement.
{"formula": "SnS2", "space_group": "P-3m1", "property": "relaxed structure and ground state", "method": {"name": "OFR2", "program": "VASP 6.6.1", "in_general": "The crystal is relaxed with density functional theory in VASP, a plane-wave PAW code, using OFR2, a meta-GGA functional that takes the density's Laplacian in place of the orbitals' kinetic energy, with spin. DFT starts from a learned potential's guess (PET-MAD or PET-OMat) where that lies near the starting structure, and from the starting structure too where the guess goes far. A few collinear magnetic orders are tried wherever a moment survives, and the relaxation keeps the starting symmetry unless such an order lowers it. All this is at 0 K, for perfectly ordered crystals, without zero-point energy, spin–orbit coupling, a Hubbard U or long-range dispersion forces. VASP gives the energies, forces and stresses, and our own optimiser moves the atoms and the cell, with the stress corrected for the finite cutoff. In our tests 14 of 17 magnets with up to four atoms gave a result, for 4 to 38 core-hours each, and most larger ones hadn't after three hours on 16 CPUs. Its stress missed its energy's slope by enough to move the volumes of elemental H, Mn and Fe by 4 to 5%, and its forces on Zr were noisy by up to 0.08 eV/Å. Two elements that it doesn't take here converged in it to energies that seem too low by over 0.1 eV per atom, and a compound could do the same.", "caveats": ["In our tests this functional took one or more elements, which it isn't run on, to energies that seem too low by over 0.1 eV per atom. A compound could do the same."]}, "values": {"volume_Å3_per_atom": 23.54, "density_g_per_cm3": 4.3, "formation_energy_eV_per_atom": -0.469, "band_gap_eV": 1.59, "least_direct_gap_eV": 1.94, "magnetic_order": "none"}, "structure": {"cell": {"a": 3.655, "c": 6.103}, "sites": [["Sn", "1a", 0, 0, 0], ["S", "2d", "1/3", "2/3", 0.241]], "relaxed_in": "OFR2", "starting_structure": "a measured one from the Crystallography Open Database", "before_relaxation": {"space_group": "P-3m1", "cell": {"a": 3.646, "c": 5.893}, "sites": [["Sn", "1a", 0, 0, 0], ["S", "2d", "1/3", "2/3", 0.2473]]}}, "measured": ["Measured at 294 K: a = 3.646 Å and c = 5.893 Å (Dalton transactions, 2016; COD 7038079). The relaxed volume is 4.1% larger. In the measured cell, the relaxed fractional coordinates put every atom within 0.04 Å of its measured place."], "notes_on_the_results": {"notes": ["Relaxed SnS₂: space group P-3m1, 3 atoms in the primitive cell, 23.54 Å³ per atom, 4.30 g/cm³", "Neighbours: Sn has 6 S at 2.57 Å [SnS₆ octahedron]. S has 3 Sn at 2.57 Å. The shortest Sn–Sn distance is 3.66 Å.", "The strongest bonds, judged by their lengths, form layers, and the shortest contact between those is S–S at 3.80 Å.", "Formation energy: −0.469 eV per atom, from grey Sn (space group Fd-3m) and orthorhombic S₈ (space group Fddd).", "Magnetism: no moments survive from a start with parallel spins.", "Band gap (OFR2): 1.59 eV, indirect, from a point near k = (0.15, 0, 0.14) to a point near k = (0, 0.48, 0.33). The least direct gap is 1.94 eV, at a point near k = (0, 0.48, 0.24). Here k is in the reciprocal axes of the conventional cell."]}, "run_times": {"this_calculation": ["The learned potential PET-MAD, first guess at the structure, which DFT may not use (3 atoms): 9 s on 4 vCPUs (Intel Xeon).", "VASP, OFR2 single point (3 atoms, 75 k-points, spin-polarised, light settings): 38 s on 4 vCPUs (AMD EPYC).", "The learned potential PET-OMat, finite-difference Hessian to precondition DFT's relaxation, 2 runs (3 atoms): 8 to 15 s each on 4 vCPUs (AMD EPYC).", "VASP, OFR2 relaxation, 2 runs (3 atoms, 3 steps): 96 s (75 k-points) and 1.7 min (320 k-points) on 4 vCPUs (AMD EPYC).", "VASP, OFR2 single point with band energies (3 atoms, 196 k-points, bands at 158 k-points): 93 s on 4 vCPUs (AMD EPYC).", "Together these used 24 vCPU-minutes."]}}